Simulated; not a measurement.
{"formula": "Hg2ZnS3", "space_group": "Cmc2_1", "property": "point defect", "of": {"defect": "Zn on Hg's site"}, "method": {"name": "HSE06 supercell at one k-point, with the atoms held where r²SCAN left them after a search in PBEsol, and corrected for its size", "program": "VASP 6.6.1, with our DFT code for the band gap and the permittivities, and pydefect 0.10.1 for the correction", "known_error": "This sort of defect wasn't checked systematically, but donors' levels deeper than 0.1 eV were 0.3 eV from measured ones on average, and anion vacancies' 0.5 eV."}, "notes": ["Charges from +2 to −2 were calculated, in a supercell of 48 atoms whose images lie 9.7 Å apart. There, at one mean-value k-point, away from Γ, VASP relaxed 17 defect structures with PBEsol, and then, with r²SCAN, the best at each charge that the defect held. A relaxation stops, often at its first step in the second functional, once it is predicted to gain under 4 meV more in the first or 8 meV in the second, and that gain is counted. One that runs out of steps may have up to 50 meV left. The size correction (after Kumagai and Oba) uses a static permittivity of 15.1 to 16.4 by axis.", "An electron that might trap itself beside it wasn't sought. Only the nearest neighbours are listed, so longer bonds may be left out."], "caution": "The crystal's structure or ground state is in some doubt; see the notes after the results.", "structure": {"cell": {"a": 12.163, "b": 7.035, "c": 6.626}, "sites": [["Hg", "8b", 0.1621, 0.1712, 0], ["Zn", "4a", 0, 0.3397, 0.4985], ["S", "4a", 0, 0.3579, 0.8524], ["S", "8b", 0.1558, 0.1774, 0.3876]], "relaxed_in": "r²SCAN", "starting_structure": "a calculated one from the Alexandria database"}, "values": {"host_band_gap_eV": 1.26, "stable_charges": [0], "transition_levels": []}, "ground_state": {"method": "r²SCAN", "program": "our DFT code", "energy_above_hull_meV_per_atom": 27, "magnetic_order": "none"}, "notes_on_the_results": {"notes": ["VASP then ran HSE06 on one of the defect's structures and on the perfect cell, with the atoms held. Those are the states that were stable in r²SCAN or might become so, and the hybrid hasn't tested any other charge. The valence-band top is the perfect cell's highest level, moved by r²SCAN's step from its k-point to the true top, and the gap of 1.3 eV is HSE06's by our DFT code. These values leave out spin–orbit coupling, which narrows the ground state's gap by 0.02 eV.", "The defect is neutral at every Fermi level, with no level found in the gap. No positive state was found to be stable in the gap. No negative state was found to be stable in the gap.", "Counting from the valence-band top, the study from r²SCAN's energies, in the same gap, has no level in the gap.", "At a charge of 0, it has 4 S at 2.38 Å, where Hg had 4 S at 2.57 Å.", "The remaining notes are on the crystal's structure and ground state.", "Without spin–orbit coupling, a narrow gap in r²SCAN of a compound of Sb, Te, Hg or Tl can be too wide as well as too narrow."]}, "run_times": {"this_property": ["Our DFT code, r²SCAN single point (12 atoms, 36 k-points): 11 s on 4 vCPUs (AMD EPYC).", "Our DFT code, HSE06 single point (12 atoms, 64 k-points): 1.7 min on 16 vCPUs (AMD EPYC).", "Our DFT code, r²SCAN single point with band energies (12 atoms, 64 k-points, bands at 4 k-points): 15 s on 4 vCPUs (AMD EPYC).", "Our DFT code, r²SCAN DFPT Γ-point phonons, permittivity and Born charges with their ground state (12 atoms, 126 k-points, further k-points of its own for the field's response): 1.8 min on 16 vCPUs (AMD EPYC).", "pydefect, finite-size charge corrections, 14 runs: 1 to 2 s each on 4 vCPUs (AMD EPYC), summing to 26 s.", "Its runs, timed or not, include those on the perfect crystal, and the semilocal search for the defect's structures."]}}